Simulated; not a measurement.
{"formula": "CsNdTa2O7", "space_group": "P4/mmm", "property": "lattice thermal conductivity", "of": {"temperature_K": 300}, "method": {"name": "harmonic phonons by finite displacements in r²SCAN", "program": "Our DFT code for the forces and phonopy 4.13 for the interpolation, with our own scripts for the force constants and sums", "known_error": "In our tests of r²SCAN, 11 of 136 crystals with a measured structure had an imaginary mode, and in 7 crystals whose lowest mode was at 20i to 73i cm⁻¹, VASP's lay within 9 cm⁻¹ of it."}, "notes": ["Our tests of these vibrations against measurement had no crystal with a partly filled 4f shell in the core.", "The values leave out spin–orbit coupling.", "The remaining notes are on the crystal's structure and ground state.", "Nd is calculated as trivalent, with its 4f electrons held in the core, so their moment and levels are left out. Its PAW file is pslibrary's, regenerated with an added f projector that was set by agreement with VASP.", "The gap in r²SCAN is usually too narrow, but the 4f levels that are left out, above all Pr's and Tb's, can really lie inside a wide gap, and make the real one narrower still.", "The ground state's values with spin–orbit coupling are our DFT code's without it, plus the changes that VASP finds in r²SCAN, since our DFT code can't add it with our PAW files that hold 4f electrons in the core."], "caution": "Some of these results are doubtful; see the notes after them.", "values": {"conductivity_W_per_m_K": null}, "structure": {"cell": {"a": 3.882, "c": 11.376}, "sites": [["Cs", "1a", 0, 0, 0], ["Nd", "1b", 0, 0, 0.5], ["Ta", "2h", 0.5, 0.5, 0.3036], ["O", "1d", 0.5, 0.5, 0.5], ["O", "2h", 0.5, 0.5, 0.1467], ["O", "4i", 0, 0.5, 0.3417]], "relaxed_in": "r²SCAN", "starting_structure": "a calculated one from the Open Quantum Materials Database"}, "ground_state": {"method": "r²SCAN", "program": "our DFT code", "energy_above_hull_meV_per_atom": 32, "magnetic_order_without_4f_moments": "none"}, "notes_on_the_results": {"notes": ["No conductivity was calculated, since the Boltzmann equation needs every phonon to be real.", "There are imaginary modes at 8 of the 8 wavevectors that were calculated. The lowest calculated mode is 154i cm⁻¹ at M. It has 84% of its kinetic energy on O and 16% on Nd. O moves furthest. So the crystal would distort at 0 K, unless zero-point motion prevents it. Heat can make such a structure stable, which harmonic phonons can't show."]}, "run_times": {"this_property": ["Our DFT code, r²SCAN single point, 13 runs (11 atoms, 128 k-points): 12 to 29 s each on 4 vCPUs (AMD EPYC), summing to 5.4 min.", "Our DFT code, r²SCAN single point, 35 runs: from 10 s (22 atoms, 64 k-points) to 44 s (44 atoms, 32 k-points) on 16 vCPUs (AMD EPYC), summing to 13 min.", "Our DFT code, r²SCAN DFPT permittivity and Born charges with their ground state (11 atoms, 100 k-points, 400-point k-mesh for the field's response in a reduced basis, 1,536-point k-mesh for the sum of the electric susceptibility): 62 s on 16 vCPUs (AMD EPYC).", "phonopy, phonon spectrum and thermal properties from given force constants (11 atoms): 2 s on 4 vCPUs (AMD EPYC).", "phonopy, phonon density of states from given force constants (11 atoms): 1 s on 4 vCPUs (AMD EPYC).", "Together these used 4.0 vCPU-hours."]}}